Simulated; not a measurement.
{"formula": "LaMnO3", "space_group": "P6_3/mmc", "property": "magnetic ground state among collinear orders", "method": {"name": "r²SCAN+U (U = 1.7 eV on Mn)", "program": "dft", "known_error": "On oxides and halides with a U in our tests, it told rightly whether a magnet has a net moment or is an antiferromagnet in 158 of 184, missed measured ordered moments by 0.3 μB on average, and gave an order to 10 of 11 that really have none. Its competing phases and elements may have used any of our builds. Put on one zero, their energies agreed within 0.13 meV per atom in nine of ten, but about one magnetic run in fifty ended in another state."}, "notes": ["The moments are spins alone, and a site's is that within a sphere whose radius is about 0.4 of its atom's shortest bond.", "A label such as O1 counts that element's sites, in the structure's order."], "caution": "Some of these results are doubtful; see the notes after them.", "values": {"magnetic_order": "antiferromagnetic", "kind_of_order_is_decided_in_this_method": false, "net_moment_μB_per_formula_unit": 0.0, "site_moments_μB": {"Mn": [3.32, -3.32], "O1": [0.05, -0.05]}, "list_of_orders": [{"order": "the ground state's order (spins opposed in none of the Mn–Mn pairs at 3.81 Å and all at 6.09 Å)", "energy_meV_per_magnetic_atom": -0.3}, {"order": "spins opposed in none of the Mn–Mn pairs at 3.81 Å and half at 6.09 Å", "energy_meV_per_magnetic_atom": -0.2}, {"order": "parallel spins", "energy_meV_per_magnetic_atom": 0}, {"order": "spins opposed in 2/3 of the Mn–Mn pairs at 3.81 Å and 1/3 at 6.09 Å", "energy_meV_per_magnetic_atom": 21}]}, "structure": {"cell": {"a": 3.815, "c": 11.355}, "sites": [["La", "2a", 0, 0, 0], ["Mn", "2c", "1/3", "2/3", 0.25], ["O", "2b", 0, 0, 0.25], ["O", "4f", "1/3", "2/3", 0.0873]], "relaxed_in": "r²SCAN+U (U = 1.7 eV on Mn)", "starting_structure": "a calculated one from the Alexandria database"}, "ground_state": {"method": "r²SCAN+U", "program": "dft", "energy_above_hull_meV_per_atom": 109}, "notes_on_the_results": {"notes": ["By their coarse meshes of k-points, the list's energies can be several meV off.", "The crystal lies 109 meV per atom above another structure of this formula, a measured one (COD 1006141) in space group Pnma.", "The magnetic order is undecided, since the lowest states are too close to rank with confidence. One of them has a net moment of 4.0 μB per formula unit, and the values are for another. Spins are parallel out to 3.81 Å, and opposed in all of the Mn–Mn pairs at 6.09 Å and in none at 6.61 Å. The spins form alternating (001) layers, 5.7 Å apart.", "This is the lowest state found from seven collinear starts. The list's distances and energies, per Mn, are from rougher runs with fewer k-points, on the structure relaxed from parallel spins. With the full k-points, and relaxed only where that promised a gain, this state lies 0.4 meV per Mn below parallel spins. Relaxing this order promised next to no gain, so its structure is the one to which the parallel start relaxed. The list leaves out further states, from +21 up.", "The Mn ions lie on a symmetry axis and, by a rough count from the net moment, may have their d level partly filled, and no run started from a Jahn–Teller distortion that alternates from ion to ion. So r²SCAN+U could have missed a gap that needs such a distortion, or an order of the orbitals or charges.", "The electrons with a U may settle in several states, and this is the lowest that a search found in this cell.", "The crystal comes out as a metal with its U, which suits insulators: a U favours moments, and an order of charges or orbitals that would open a gap can be missed."]}}